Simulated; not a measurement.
{"formula": "Rb2PaPu2S6", "space_group": "C2/m", "property": "magnetic ground state among collinear orders", "method": {"name": "r²SCAN+rVV10", "program": "dft", "known_error": "On compounds of Ce, Yb and the actinides in our tests, it told rightly whether a magnet has a net moment or is an antiferromagnet in 29 of 41, and gave moments to 30 of 43 that have no magnetic order."}, "notes": ["The moments are spins alone, and a site's is that within a sphere whose radius is about 0.4 of its atom's shortest bond.", "A label such as S1 counts that element's sites, in the structure's order.", "The values with spin–orbit coupling rest on a further run, with no atom moved and the spins started along c. All the others leave it out. A small change in an actinide's spin doesn't show that the coupling matters little.", "Few compounds of Pa have been made, so a missing competing phase is likelier than usual.", "A partly filled 5f shell has several states in r²SCAN, and a calculation can end in one that is up to 0.1 eV per atom above the lowest, with another gap and another ranking of the magnetic orders.", "The moments on protactinium and plutonium are the spins alone, without the orbital moment, which opposes the spin and is usually as large or larger. The real moments on protactinium and plutonium, and their order, may be quite different, or they may vanish. With five 5f electrons plutonium's real moment is about 1 μB at most, and with six it is zero, so a larger spin here doesn't mean a larger real moment.", "The fillings of the 5f orbitals in these states weren't compared, so some of the difference between them may not be a coupling of the spins.", "r²SCAN puts the filled 5f levels of protactinium and plutonium too high and the empty ones too low, so the real gap may be much wider than r²SCAN's."], "caution": "Some of these results are doubtful; see the notes after them.", "structure": {"cell": {"a": 7.15, "b": 12.27, "c": 8.065, "beta": 107.34}, "sites": [["Rb", "4g", 0, 0.169, 0], ["Pa", "2c", 0, 0, 0.5], ["Pu", "4h", 0, 0.3343, 0.5], ["S", "4i", 0.259, 0, 0.31], ["S", "8j", 0.2263, 0.1641, 0.6899]], "relaxed_in": "r²SCAN+rVV10", "starting_structure": "a calculated one from the Alexandria database"}, "values": {"magnetic_order": "antiferromagnetic", "kind_of_order_is_decided_in_this_method": true, "net_moment_μB_per_formula_unit": 0.0, "site_moments_μB": {"Pa": [0.86, -0.86], "Pu": [4.73, -4.73], "S1": [0.05, -0.05]}, "with_spin_orbit": {"sizes_of_spin_moments_μB": {"Pa": 0.77, "Pu": 4.54}}, "without_it_on_the_same_k_points": {"sizes_of_spin_moments_μB": {"Pa": 0.8, "Pu": 4.76}}, "list_of_orders": [{"order": "the ground state's order (spins opposed in none of the Pu–Pu pairs at 4.06 Å, 1/3 of the Pa–Pu pairs at 4.09 Å, all of the Pu–Pu pairs at 4.11 Å and none of the Pa–Pu pairs at 8.04 Å)", "energy_meV_per_magnetic_atom": -13.1}, {"order": "spins opposed in none of the Pu–Pu pairs at 4.06 Å, 1/3 of the Pa–Pu pairs at 4.09 Å, all of the Pu–Pu pairs at 4.11 Å and all of the Pa–Pu pairs at 8.04 Å", "energy_meV_per_magnetic_atom": -13.0}, {"order": "spins opposed in all of the Pu–Pu pairs at 4.06 Å, 1/3 of the Pa–Pu pairs at 4.09 Å, half of the Pu–Pu pairs at 4.11 Å and half of the Pa–Pu pairs at 8.04 Å", "energy_meV_per_magnetic_atom": -11.4}, {"order": "parallel spins (0.7 μB on Pa)", "energy_meV_per_magnetic_atom": 0}]}, "ground_state": {"method": "r²SCAN+rVV10", "program": "dft", "energy_above_hull_meV_per_atom": 26}, "notes_on_the_results": {"notes": ["By their coarse meshes of k-points, the list's energies can be several meV off.", "Spins are parallel out to 4.07 Å, and opposed in 1/3 of the Pa–Pu pairs at 4.11 Å and in all of the Pu–Pu pairs at 4.13 Å. The spins form (010) layers 2.1 Å apart, three up and three down.", "This is the lowest state found from 15 collinear starts. The list's distances and energies, per Pa or Pu atom, are from rougher runs with fewer k-points, on the structure relaxed from parallel spins. With the two compared states relaxed and with the full k-points, this state lies 22 meV per Pa or Pu atom below parallel spins. The list leaves out further states, from −10.8 up."]}}